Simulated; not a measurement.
{"material": "amorphous Hf₈₆Zr₁₄ oxynitride with 20% N", "family": "amorphous high-κ oxides", "design": {"base": "Hf", "second": "Zr", "second_percent": 14, "third": null, "third_percent": 0, "fourth": null, "fourth_percent": 0, "nitrogen": 20}, "nominal_atomic_percent": {"Hf": 30.52, "N": 12.9, "O": 51.61, "Zr": 4.97}, "method": "One cell of this glass, which learned potentials quenched from the melt and DFT then relaxed. One cell's values scatter about the glass's. Springs kept the hot anions from pairing. So fast a quench leaves more disorder than a real glass has, and the composition may really crystallise or unmix. VASP then calculated the cells in r²SCAN+rVV10 at one k-point, without spin. A cell counts as relaxed if no force is over 0.15 eV/Å. A learned potential proposes how the ions follow a strain or a field, and directions in which it slides are pinned. That can leave one cell's modulus a fifth too high. The moduli are Voigt's averages, an upper bound. Neighbours are counted within 1.32 times the cation's usual distance to its three nearest anions, and their means are over the cations. The mean bond length averages each kind of bond's median. The formation energy is from the elements' crystals and molecules, whose runs had their own cutoff and k-meshes, with no correction. The electrons' responses are plain r²SCAN's. The spectrum is of independent electrons on a finer mesh, with the empty bands raised by HSE06's shift. Tauc's line is fitted where α is 30,000 to 200,000 per cm, and no gap is given where it ends well below the cells' lowest transitions. The index is at 633 nm, from ε∞ in a finite field, with that spectrum's dispersion.", "check_against_measurements": {"summary": "Against measurements on dense films and bulk glasses of oxides and oxynitrides, this method's mean error, and its root-mean-square error in a change, were: density 1% low and 5% (45 cases); Young's modulus 18% low and 21% (29 cases); index 1% high and 3% (34 cases); dielectric constant κ 3% low and 37% (76 cases); Tauc gap 13% low and 23% (31 cases, and 1 with no value). Over amorphous materials of all sorts, they were 1% high and 2% for 50 bond lengths, and 1% high and 13% for 53 coordination numbers. No formation energy or thermal conductivity was compared.", "properties": {"density": {"bar": "met", "least_change_taken_as_resolved": "12%"}, "Young's modulus": {"bar": "missed, with an error in a change of 21% (23% among films), against a bar of 11% and 64% for predicting no change", "least_change_taken_as_resolved": "26%"}, "refractive index": {"bar": "missed, with an error in a change of 4.1% among films, against a bar of 3.5% and 19% for predicting no change", "least_change_taken_as_resolved": "7%"}, "dielectric constant κ": {"bar": "missed, with an error in a change of 37% (45% among films), against a bar of 15% and 90% for predicting no change", "least_change_taken_as_resolved": "57%"}, "Tauc gap": {"bar": "missed, with an error in a change of 23%, against a bar of 9% and 39% for predicting no change", "least_change_taken_as_resolved": "26%"}, "mean bond length": {"bar": "missed, with an error in a change of 2.7% among films, against a bar of 2% and 22% for predicting no change", "least_change_taken_as_resolved": "4%"}, "mean coordination number": {"bar": "missed, with an error in a change of 13% (15% among films), against a bar of 10% and 69% for predicting no change", "least_change_taken_as_resolved": "17%"}}}, "atoms_in_the_cell": {"Hf": 32, "N": 14, "O": 53, "Zr": 5}, "density_g_per_cm3": 9.389, "youngs_modulus_gpa": 151.132, "mean_coordination": 6.27, "mean_bond_length_angstrom": 2.131, "formation_energy_ev_per_atom": -3.246, "static_dielectric_constant": 23.145, "refractive_index": 2.305, "tauc_gap_ev": 3.547, "bulk_modulus_gpa": 141.487, "shear_modulus_gpa": 57.162, "electronic_dielectric_constant": 5.069, "hse06_gap_between_levels_at_gamma_ev": 3.482, "failures": [], "structure_from_the_learned_potential": {"cubic_cell_side_angstrom": 10.869, "positions_angstrom": {"Hf": [[5.539, 1.277, 3.46], [7.58, 0.48, 9.162], [2.666, 3.849, 9.576], [8.595, 5.444, 6.704], [5.287, 3.033, 0.323], [8.167, 2.025, 1.012], [0.105, 3.712, 1.144], [0.268, 4.098, 4.517], [7.85, 7.958, 9.502], [10.716, 6.373, 9.161], [2.546, 1.935, 1.838], [3.094, 2.616, 5.326], [7.502, 9.539, 1.9], [8.348, 1.514, 6.227], [8.531, 3.564, 9.088], [7.705, 8.95, 6.445], [7.763, 6.862, 3.876], [4.649, 8.013, 6.687], [10.441, 10.71, 1.258], [5.738, 3.528, 7.125], [2.408, 5.487, 6.701], [4.767, 5.433, 4.574], [4.889, 0.46, 6.895], [10.441, 7.001, 1.5], [10.004, 9.481, 4.143], [1.643, 9.17, 7.216], [4.55, 8.379, 2.839], [5.31, 5.959, 8.962], [2.087, 10.748, 4.184], [1.787, 7.294, 4.344], [2.893, 5.613, 1.423], [6.777, 5.687, 1.185]], "N": [[6.443, 1.336, 10.808], [8.356, 7.202, 5.731], [4.702, 3.894, 9.344], [6.581, 1.593, 7.465], [2.614, 7.44, 6.239], [9.936, 2.611, 5.461], [4.11, 0.841, 4.826], [0.251, 10.8, 3.209], [3.489, 6.605, 3.138], [7.103, 4.809, 8.147], [4.591, 5.539, 6.752], [6.584, 6.664, 10.383], [2.217, 3.804, 0.699], [9.139, 1.811, 8.162]], "O": [[7.966, 8.954, 3.867], [3.489, 9.794, 6.974], [4.936, 4.894, 1.378], [3.911, 2.292, 7.179], [1.637, 1.027, 5.83], [4.135, 8.759, 0.842], [4.434, 2.427, 2.179], [8.218, 9.643, 8.296], [0.791, 9.221, 5.395], [3.502, 6.092, 10.44], [0.752, 1.575, 0.769], [2.913, 0.116, 2.341], [1.429, 2.399, 8.931], [0.906, 9.848, 0.087], [7.199, 1.528, 4.548], [6.471, 7.685, 7.78], [0.003, 7.702, 3.44], [9.131, 6.988, 8.138], [3.554, 1.456, 10.726], [5.074, 3.391, 5.013], [5.524, 7.402, 4.752], [1.688, 5.299, 8.591], [9.566, 3.113, 2.531], [9.638, 7.585, 10.505], [9.077, 0.485, 10.679], [1.598, 7.194, 0.913], [4.052, 7.635, 8.644], [2.871, 4.685, 4.778], [7.207, 3.928, 0.104], [5.902, 9.7, 6.069], [9.549, 3.072, 10.757], [6.427, 7.618, 2.242], [9.213, 5.076, 4.532], [10.676, 5.38, 0.064], [6.64, 5.168, 3.607], [6.981, 9.469, 10.783], [9.026, 10.442, 5.799], [1.434, 3.542, 6.365], [0.661, 5.173, 2.592], [7.516, 3.736, 5.95], [0.693, 5.863, 5.488], [0.816, 10.844, 8.11], [9.508, 8.934, 1.781], [5.693, 10.325, 2.51], [6.835, 2.76, 2.384], [3.138, 10.018, 9.616], [1.717, 2.624, 3.569], [9.944, 4.626, 8.142], [5.541, 10.544, 8.82], [3.029, 8.976, 4.037], [8.649, 6.18, 2.062], [1.152, 7.935, 8.777], [8.438, 0.413, 2.251]], "Zr": [[2.748, 8.074, 10.257], [8.005, 3.455, 3.94], [0.342, 1.947, 7.142], [1.676, 0.515, 9.884], [4.916, 10.556, 10.668]]}}, "structure_relaxed_by_dft": {"cubic_cell_side_angstrom": 10.845, "positions_angstrom": {"Hf": [[5.572, 1.278, 3.46], [7.547, 0.454, 9.159], [2.572, 4.075, 9.593], [8.508, 5.39, 6.681], [5.187, 3.055, 0.281], [8.11, 1.979, 1.028], [0.137, 3.725, 1.135], [0.292, 3.957, 4.463], [7.775, 7.943, 9.463], [10.685, 6.415, 9.006], [2.58, 1.89, 1.82], [3.155, 2.593, 5.304], [7.487, 9.442, 1.922], [8.33, 1.497, 6.256], [8.465, 3.581, 9.124], [7.7, 8.819, 6.42], [8.195, 6.802, 3.787], [4.599, 7.994, 6.693], [10.432, 10.659, 1.177], [5.715, 3.525, 7.101], [2.432, 5.474, 6.563], [4.84, 5.481, 4.518], [4.892, 0.438, 6.927], [10.421, 6.974, 1.399], [9.952, 9.603, 4.142], [1.613, 9.167, 7.166], [4.522, 8.366, 2.924], [5.28, 5.992, 8.958], [2.102, 10.764, 4.141], [1.63, 7.335, 4.274], [2.779, 5.609, 1.521], [6.741, 5.64, 1.243]], "N": [[6.428, 1.343, 10.83], [7.766, 6.937, 5.7], [4.59, 3.944, 9.298], [6.568, 1.6, 7.482], [2.519, 7.459, 6.177], [9.944, 2.566, 5.484], [4.153, 0.806, 4.818], [0.312, 10.76, 3.102], [3.458, 6.594, 3.175], [7.056, 4.812, 8.14], [4.602, 5.587, 6.69], [6.53, 6.659, 10.408], [2.264, 3.734, 0.747], [9.115, 1.845, 8.193]], "O": [[8.017, 8.89, 3.936], [3.471, 9.77, 6.98], [4.865, 4.896, 1.391], [3.934, 2.273, 7.153], [1.676, 0.98, 5.847], [4.176, 8.688, 0.837], [4.468, 2.411, 2.187], [8.161, 9.624, 8.27], [0.732, 9.204, 5.324], [3.187, 6.055, 10.437], [0.756, 1.565, 0.746], [3.013, 0.066, 2.302], [1.461, 2.484, 8.934], [0.961, 9.815, 0.029], [7.254, 1.497, 4.53], [6.394, 7.688, 7.861], [10.43, 7.569, 3.55], [9.143, 7.131, 7.892], [3.6, 1.428, 10.736], [5.155, 3.383, 5.003], [5.217, 7.545, 4.745], [1.6, 5.361, 8.382], [9.755, 3.152, 2.698], [9.557, 7.448, 10.4], [9.059, 0.526, 10.646], [1.585, 7.366, 1.168], [3.958, 7.594, 8.667], [2.985, 4.595, 4.704], [7.101, 3.909, 0.075], [5.949, 9.677, 6.149], [9.463, 3.152, 10.837], [6.55, 7.565, 2.305], [9.275, 5.076, 4.578], [0.094, 5.404, 10.805], [6.759, 5.236, 3.571], [7.015, 9.448, 10.768], [9.018, 10.396, 5.835], [1.459, 3.512, 6.283], [0.768, 5.206, 2.539], [7.542, 3.663, 5.962], [0.76, 5.793, 5.331], [0.839, 0.025, 8.107], [9.481, 8.867, 1.654], [5.72, 10.292, 2.497], [6.897, 2.788, 2.425], [3.164, 10.018, 9.618], [1.769, 2.486, 3.589], [9.847, 4.665, 8.194], [5.536, 10.532, 8.847], [2.917, 8.955, 3.97], [8.749, 5.908, 1.877], [1.123, 7.999, 8.755], [8.479, 0.356, 2.262]], "Zr": [[2.667, 8.134, 10.317], [8.041, 3.452, 3.961], [0.383, 1.957, 7.161], [1.733, 0.581, 9.846], [4.906, 10.501, 10.713]]}}, "run_times": ["melt and quench on the learned potential PET-MAD-S 1.6 (with VASP's single points, to correct its pressure), 6 runs (96 to 104 atoms): 6,349 to 11,023 s each on 4 vCPUs (AMD EPYC).", "r²SCAN+rVV10 relaxation in VASP, 6 runs (96 to 104 atoms): 340 to 1,655 s each on 16 vCPUs (AMD EPYC, Intel Xeon).", "r²SCAN response to a field in VASP, 4 runs (96 to 104 atoms): 1,738 to 2,357 s each on 16 vCPUs (AMD EPYC).", "r²SCAN+rVV10 force constants in VASP, 4 runs (96 to 104 atoms): 607 to 837 s each on 16 vCPUs (AMD EPYC).", "r²SCAN+rVV10 elastic constants in VASP, 6 runs (96 to 104 atoms): 783 to 1,286 s each on 16 vCPUs (AMD EPYC, Intel Xeon).", "HSE06 levels in VASP, 4 runs (96 to 104 atoms): 157 to 359 s each on 16 vCPUs (AMD EPYC, Intel Xeon).", "r²SCAN optical spectrum in VASP, 4 runs (96 to 104 atoms): 561 to 1,000 s each on 16 vCPUs (AMD EPYC, Intel Xeon)."]}